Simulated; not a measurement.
{"formula": "Ca2TiIrO6", "space_group": "P2_1/c", "property": "relaxed structure and formation energy", "method": {"name": "r²SCAN", "program": "Our DFT code, and our DFT code for spin–orbit coupling, in r²SCAN's locally collinear form", "known_error": "On oxides and halides in our tests, it missed measured formation enthalpies by 0.07 eV per atom and volumes by 1% on average. Its competing phases and elements may have used any of our builds. Put on one zero, their energies agreed within 0.13 meV per atom in nine of ten, but about one magnetic run in fifty ended in another state."}, "notes": ["A learned potential took the relaxation's first steps, and DFT finished it. No distortion of lower symmetry was looked for, except any that an order of spins or orbitals brings, so the crystal may be unstable against one.", "The values with spin–orbit coupling rest on a further run, with no atom moved and the spins started along c. All the others leave it out. In our tests on six compounds, our DFT code and VASP differed by 0.01 eV per atom on average in the coupling's effect on the formation energy.", "The hull is built from a list of measured and predicted phases of these elements, in the same method. Most of those were relaxed by a learned potential and then loosely by DFT, which in a few left the potential's cell as it was.", "In our tests the cohesive energies of 22 transition metals missed by 0.4 eV per atom on average, and a compound carries its elements' errors in proportion.", "The states at the Fermi level are averaged over about 0.1 eV.", "A label such as O1 counts that element's sites, in the structure's order.", "Our list of phases has no other structure of this formula, so none was compared.", "The relaxed crystal is itself among the listed phases, one from the Materials Project.", "Its two gaps alone don't show whether spin–orbit coupling has inverted the bands.", "Without a U, r²SCAN can turn an insulating oxide or halide with moments into a metal.", "The magnetic orders were compared without spin–orbit coupling, which is strong on Ir, and can change which is lowest.", "r²SCAN can give a metal moments that are too large, or that the real one lacks, and can choose the wrong order."], "structure": {"cell": {"a": 5.37, "b": 5.498, "c": 9.342, "beta": 124.99}, "sites": [["Ca", "4e", 0.2616, 0.0495, 0.7503], ["Ti", "2a", 0, 0, 0], ["Ir", "2d", 0.5, 0, 0.5], ["O", "4e", 0.1644, 0.0215, 0.2472], ["O", "4e", 0.2456, 0.7104, 0.0442], ["O", "4e", 0.3359, 0.2038, 0.0424]], "relaxed_in": "r²SCAN", "before_relaxation": {"source": "a calculated one from the Materials Project", "space_group": "P2_1/c", "cell": {"a": 5.402, "b": 5.578, "c": 9.412, "beta": 124.91}, "sites": [["Ca", "4e", 0.2641, 0.0544, 0.75], ["Ti", "2a", 0, 0, 0], ["Ir", "2d", 0.5, 0, 0.5], ["O", "4e", 0.161, 0.0236, 0.2476], ["O", "4e", 0.2465, 0.7101, 0.0463], ["O", "4e", 0.3395, 0.2027, 0.0443]]}}, "values": {"formation_energy_eV_per_atom": -2.651, "energy_above_hull_meV_per_atom": 23, "cohesive_energy_eV_per_atom": 5.95, "band_gap_eV": 0.0, "states_at_fermi_level_per_eV_per_atom": 0.39, "unenhanced_sommerfeld_coefficient_mJ_per_K2_per_mol_of_atoms": 0.91, "density_g_per_cm3": 6.12, "volume_Å3_per_atom": 11.3, "magnetic_order": "ferromagnetic", "kind_of_order_is_decided_in_this_method": true, "net_moment_μB_per_formula_unit": 1.0, "formation_energy_with_spin_orbit_eV_per_atom": -2.672, "band_gap_with_spin_orbit_eV": 0.08, "dimensions_of_bonding": 3, "is_polar": false, "nearest_neighbours_Å": {"Ti–O": 1.95, "Ir–O": 1.99, "Ca–O": 2.33}, "neighbours": {"Ca": "8 O at 2.33 to 2.68 Å [2 more O at 3.09 to 3.18 Å]", "Ti": "6 O (2 at 1.95 and 4 at 1.96 Å) [TiO₆ octahedron]", "Ir": "6 O (2 at 1.99, 2 at 2.00 and 2 at 2.01 Å) [IrO₆ octahedron]", "O1": "1 Ti at 1.95 Å, 1 Ir at 1.99 Å (Ti–O–Ir 153°) and 2 Ca at 2.33 and 2.41 Å", "O2": "1 Ti at 1.96 Å, 1 Ir at 2.01 Å (Ti–O–Ir 152°) and 3 Ca (1 at 2.36, 1 at 2.57 and 1 at 2.68 Å)", "O3": "1 Ti at 1.96 Å, 1 Ir at 2.00 Å (Ti–O–Ir 152°) and 3 Ca (1 at 2.36, 1 at 2.58 and 1 at 2.66 Å)"}, "shortest_distances_of_other_pairs_Å": {"Ca–Ir": 3.13, "Ca–Ti": 3.13, "Ca–Ca": 3.76, "Ti–Ir": 3.83}, "lowest_mixture_of_other_formulas": [{"formula": "CaIrO3", "space_group": "Cmcm", "share_of_atoms": 0.5, "formation_energy_eV_per_atom": -1.9, "structure_is_from": "the Materials Project"}, {"formula": "CaTiO3", "space_group": "Pnma", "share_of_atoms": 0.5, "formation_energy_eV_per_atom": -3.447, "structure_is_from": "the Materials Project"}], "energy_above_that_mixture_meV_per_atom": 23}, "notes_on_the_results": {"notes": ["Through its 8 O, Ca shares faces with 1 Ti and 1 Ir, edges with 4 Ca, 2 Ti and 2 Ir, and corners with 6 Ca, 1 Ti and 1 Ir. Through its 6 O, Ti shares faces with 2 Ca, edges with 4 Ca, and corners with 2 Ca and 6 Ir. Through its 6 O, Ir shares faces with 2 Ca, edges with 4 Ca, and corners with 2 Ca and 6 Ti.", "The formation energy is relative to fcc Ca, ω-Ti (lower in r²SCAN than its usual form), fcc Ir and O₂ molecules.", "Spin–orbit coupling takes its largest spin moment from 0.44 to 0.10 μB.", "The run with the coupling has a gap of 0.08 eV, and the ground state has none without it, where one under 0.05 eV counts as none. The run with the coupling was started afresh, and also from larger moments. The starts ended within 0.1 meV per atom of each other, and the first is given. With the coupling, single spins ended up to 86° from their starting order and axis, so its changes include that.", "With spin–orbit coupling, Ir's spin density can point many ways within each atom, and r²SCAN has no unique form for that. The run with it takes the locally collinear form, which follows the spin's direction at each point. The gap and Ir's spin can depend strongly on that choice, and on the code. The projected form, which is our DFT code's default and takes only the spin along one axis, tends to give narrower gaps, and the multicollinear form wider ones. None is known to be the most accurate. We haven't tested this form's energies or densities of states against another code."]}, "run_times": {"relaxation_and_ground_state": ["The learned potential PET-MAD, first guess at the structure, which DFT may not use (20 atoms): 18 s on 4 vCPUs (AMD EPYC).", "Our DFT code, r²SCAN single point, 2 runs (20 atoms): 14 s (108 k-points, light settings) and 22 s (36 k-points, spin-polarised) on 4 vCPUs (AMD EPYC).", "Our DFT code, r²SCAN single point, 20 runs (spin-polarised): from 12 s (20 atoms, 108 k-points, light settings) to 2.7 min (40 atoms, 240 k-points) on 16 vCPUs (AMD EPYC), summing to 16 min.", "Our DFT code, r²SCAN relaxation, 6 runs (spin-polarised): from 48 s (20 atoms, 200 k-points, 7 steps) to 2.9 min (40 atoms, 96 k-points, 7 steps) on 16 vCPUs (AMD EPYC), summing to 11 min.", "Our DFT code, r²SCAN single point with band energies, 2 runs (20 atoms, 480 k-points, spin-polarised): 54 s (bands at 40 k-points) and 81 s (bands at 260 k-points) on 16 vCPUs (AMD EPYC).", "Our DFT code, r²SCAN single point (20 atoms, 96 k-points, with the density of states on a finer mesh, spin-polarised): 4.5 min on 4 vCPUs (Intel Xeon).", "Our DFT code, r²SCAN+SOC single point, 2 runs (20 atoms, 96 k-points, with the density of states on a finer mesh): 55 min to 2.3 h each on 4 vCPUs (Intel Xeon).", "Our DFT code, r²SCAN+SOC single point with band energies (20 atoms, 96 k-points, bands at 22 k-points, with a search for the band edges over many further k-points): 17 min on 4 vCPUs (Intel Xeon).", "Together these used 22 vCPU-hours."]}}